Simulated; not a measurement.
{"formula": "CaSi2O5", "space_group": "P-1", "property": "electric field gradients and quadrupole couplings", "method": {"name": "r²SCAN", "program": "dft", "known_error": "In our tests on 74 crystals, 83 quadrupole couplings of various elements lay typically 10% from the measured ones, and within 25% four times in five, though small ones can be far off."}, "notes": ["The gradients are for atoms at rest. Vzz is the tensor's principal value of largest size. A coupling is the size of eQVzz/h, for the isotope's tabulated quadrupole moment Q (Stone, IAEA, INDC(NDS)-0833, 2021). A site's number counts its element's sites in the structure's order.", "The remaining notes are on the crystal's structure and ground state.", "The measured crystal that matches it was made under high pressure, and may be only metastable at normal pressure.", "The gap in r²SCAN is typically 20 to 30% too narrow, by our tests."], "caution": "Some of these results are doubtful; see the notes after them.", "structure": {"cell": {"a": 6.52, "b": 7.243, "c": 7.55, "alpha": 69.52, "beta": 81.63, "gamma": 84.79}, "sites": [["Ca", "2i", 0.113, 0.5291, 0.2135], ["Ca", "2i", 0.3181, 0.9587, 0.3202], ["Si", "1a", 0, 0, 0], ["Si", "1h", 0.5, 0.5, 0.5], ["Si", "2i", 0.158, 0.1841, 0.5785], ["Si", "2i", 0.3, 0.7468, 0.778], ["Si", "2i", 0.3739, 0.3016, 0.93], ["O", "2i", 0.0251, 0.8478, 0.2418], ["O", "2i", 0.0696, 0.199, 0.3869], ["O", "2i", 0.1204, 0.8054, 0.9339], ["O", "2i", 0.2167, 0.4961, 0.9002], ["O", "2i", 0.2496, 0.3998, 0.5386], ["O", "2i", 0.2536, 0.1003, 0.9853], ["O", "2i", 0.3263, 0.9984, 0.6338], ["O", "2i", 0.3846, 0.6893, 0.5809], ["O", "2i", 0.4499, 0.6573, 0.2553], ["O", "2i", 0.4778, 0.2761, 0.1231]], "relaxed_in": "r²SCAN", "starting_structure": "a measured one from the Crystallography Open Database"}, "values": {"sites": {"Ca1": {"Vzz_1e21_V_per_m2": -4.91, "asymmetry": 0.87, "isotope": "43Ca", "quadrupole_coupling_size_MHz": 4.84, "highest_NQR_line_MHz": 0.953}, "Ca2": {"Vzz_1e21_V_per_m2": -2.91, "asymmetry": 0.95, "isotope": "43Ca", "quadrupole_coupling_size_MHz": 2.87, "highest_NQR_line_MHz": 0.555}, "Si1": {"Vzz_1e21_V_per_m2": -3.19, "asymmetry": 0.72}, "Si2": {"Vzz_1e21_V_per_m2": 2.78, "asymmetry": 0.84}, "Si3": {"Vzz_1e21_V_per_m2": -2.32, "asymmetry": 0.65}, "Si4": {"Vzz_1e21_V_per_m2": -5.2, "asymmetry": 0.42}, "Si5": {"Vzz_1e21_V_per_m2": -1.9, "asymmetry": 0.77}, "O1": {"Vzz_1e21_V_per_m2": 6.92, "asymmetry": 0.46, "Vzz_axis": "at 31° to its shortest bond (to Si)", "isotope": "17O", "quadrupole_coupling_size_MHz": 4.28, "highest_NQR_line_MHz": 1.24}, "O2": {"Vzz_1e21_V_per_m2": 3.75, "asymmetry": 0.65, "Vzz_axis": "towards a neighbouring Si", "isotope": "17O", "quadrupole_coupling_size_MHz": 2.32, "highest_NQR_line_MHz": 0.652}, "O3": {"Vzz_1e21_V_per_m2": 9.9, "asymmetry": 0.22, "Vzz_axis": "at 17° to its shortest bond (to Si)", "isotope": "17O", "quadrupole_coupling_size_MHz": 6.13, "highest_NQR_line_MHz": 1.82}, "O4": {"Vzz_1e21_V_per_m2": 6.82, "asymmetry": 0.48, "Vzz_axis": "at 29° to its shortest bond (to Si)", "isotope": "17O", "quadrupole_coupling_size_MHz": 4.22, "highest_NQR_line_MHz": 1.22}, "O5": {"Vzz_1e21_V_per_m2": 7.55, "asymmetry": 0.48, "Vzz_axis": "at 24° to its shortest bond (to Si)", "isotope": "17O", "quadrupole_coupling_size_MHz": 4.67, "highest_NQR_line_MHz": 1.34}, "O6": {"Vzz_1e21_V_per_m2": 8.5, "asymmetry": 0.32, "Vzz_axis": "at 17° to its shortest bond (to Si)", "isotope": "17O", "quadrupole_coupling_size_MHz": 5.26, "highest_NQR_line_MHz": 1.55}, "O7": {"Vzz_1e21_V_per_m2": 7.84, "asymmetry": 0.51, "Vzz_axis": "at 27° to its shortest bond (to Si)", "isotope": "17O", "quadrupole_coupling_size_MHz": 4.86, "highest_NQR_line_MHz": 1.39}, "O8": {"Vzz_1e21_V_per_m2": 10.5, "asymmetry": 0.32, "Vzz_axis": "at 18° to its shortest bond (to Si)", "isotope": "17O", "quadrupole_coupling_size_MHz": 6.47, "highest_NQR_line_MHz": 1.9}, "O9": {"Vzz_1e21_V_per_m2": 7.09, "asymmetry": 0.38, "Vzz_axis": "at 28° to its shortest bond (to Si)", "isotope": "17O", "quadrupole_coupling_size_MHz": 4.39, "highest_NQR_line_MHz": 1.28}, "O10": {"Vzz_1e21_V_per_m2": 8.45, "asymmetry": 0.22, "Vzz_axis": "at 15° to its shortest bond (to Si)", "isotope": "17O", "quadrupole_coupling_size_MHz": 5.23, "highest_NQR_line_MHz": 1.55}}}, "ground_state": {"method": "r²SCAN", "program": "dft", "energy_above_hull_meV_per_atom": 62, "magnetic_order": "none"}, "notes_on_the_results": {"notes": ["By Löwdin's projections, O3's p orbital along the axis of Vzz holds 1.56 electrons, and the two across it 1.80 each on average; O6's p orbital along the axis of Vzz holds 1.58 electrons, and the two across it 1.79 each on average; O8's p orbital along the axis of Vzz holds 1.56 electrons, and the two across it 1.80 each on average. These counts move charge from anions to cations, so they compare only between sites with like neighbours, and to about 0.03 electron. They can explain a change of tens of percent in a gradient, but no smaller one.", "Where the asymmetry is near 1, Vzz's sign and axis say little."]}, "run_times": {"this_property": ["r²SCAN single point with electric field gradients (32 atoms, 120 k-points): 15 s on 16 vCPUs (AMD EPYC).", "r²SCAN single point (32 atoms, 120 k-points): 25 s on 16 vCPUs (Intel Xeon).", "Together these used 11 vCPU-minutes."]}}